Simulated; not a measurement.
{"formula": "Y4Cu6MnS10", "space_group": "P-1", "property": "relaxed structure and formation energy", "method": {"name": "r²SCAN", "program": "dft", "known_error": "On compounds other than oxides and halides in our tests, it missed measured formation enthalpies by 0.06 eV per atom and volumes by 1.6% on average. Its competing phases and elements may have used any of our builds. Put on one zero, their energies agreed within 0.13 meV per atom in nine of ten, but about one magnetic run in fifty ended in another state."}, "notes": ["A learned potential took the relaxation's first steps, and DFT finished it. No distortion of lower symmetry was looked for, except any that an order of spins or orbitals brings, so the crystal may be unstable against one.", "The hull is built from a list of measured and predicted phases of these elements, in the same method. Most of those were relaxed by a learned potential and then loosely by DFT, which in a few left the potential's cell as it was.", "In our tests the cohesive energies of 22 transition metals missed by 0.4 eV per atom on average, and a compound carries its elements' errors in proportion.", "A label such as Y1 counts that element's sites, in the structure's order.", "Our list of phases has no other structure of this formula, so none was compared.", "Its gap is called direct or indirect in the zone of the magnetic cell, which is twice as large as the crystal's primitive cell and folds its bands.", "r²SCAN can choose the wrong magnetic order, or give one to a crystal that really has none."], "caution": "Some of these results are doubtful; see the notes after them.", "values": {"formation_energy_eV_per_atom": -1.337, "energy_above_hull_meV_per_atom": 24, "cohesive_energy_eV_per_atom": 4.8, "band_gap_eV": 1.7, "gap_is_direct": false, "least_direct_gap_eV": 1.73, "density_g_per_cm3": 4.93, "volume_Å3_per_atom": 17.85, "magnetic_order": "antiferromagnetic", "kind_of_order_is_decided_in_this_method": true, "net_moment_μB_per_formula_unit": 0.0, "dimensions_of_bonding": 3, "is_polar": false, "nearest_neighbours_Å": {"Cu–S": 2.25, "Mn–S": 2.53, "Y–S": 2.75}, "neighbours": {"Y1": "7 S at 2.79 to 3.00 Å and 3 Cu (1 at 3.17, 1 at 3.22 and 1 at 3.27 Å)", "Y2": "7 S at 2.75 to 3.10 Å and 4 Cu at 3.21 to 3.36 Å", "Cu1": "4 S at 2.29 to 2.39 Å, 1 Cu at 2.54 Å and 3 Y (1 at 3.22, 1 at 3.25 and 1 at 3.27 Å) [CuS₄ tetrahedron, angles 102 to 117°]", "Cu2": "4 S (1 at 2.25, 2 at 2.33 and 1 at 2.37 Å), 2 Cu at 2.50 and 2.89 Å, 1 Mn at 3.12 Å and 1 Y at 3.17 Å [CuS₄ tetrahedron, angles 102 to 118°]", "Cu3": "4 S at 2.30 to 2.40 Å, 1 Cu at 2.50 Å, 1 Mn at 3.21 Å and 2 Y at 3.21 and 3.27 Å [CuS₄ tetrahedron, angles 102 to 119°]", "Mn": "6 S (2 at 2.53, 2 at 2.63 and 2 at 2.66 Å) [MnS₆ octahedron]", "S1 and S3": "3 Cu at 2.33 to 2.39 Å, 1 Mn at 2.53 to 2.66 Å and 2 Y at 2.77 to 2.86 Å", "S2": "3 Cu (1 at 2.31, 1 at 2.33 and 1 at 2.40 Å) and 3 Y (1 at 2.80, 1 at 2.83 and 1 at 3.00 Å)", "S4": "2 Cu at 2.25 and 2.30 Å (112° apart), 1 Mn at 2.63 Å and 3 Y (1 at 2.75, 1 at 2.92 and 1 at 3.10 Å)", "S5": "1 Cu at 2.29 Å and 4 Y (1 at 2.78, 2 at 2.79 and 1 at 2.89 Å)"}, "shortest_distances_of_other_pairs_Å": {"Y–Mn": 3.83, "Y–Y": 3.96}, "lowest_mixture_of_other_formulas": [{"formula": "YCuS2", "space_group": "Pnma", "share_of_atoms": 0.571, "formation_energy_eV_per_atom": -1.603, "structure_is_from": "the Materials Project"}, {"formula": "YCu3S3", "space_group": "R-3", "share_of_atoms": 0.333, "formation_energy_eV_per_atom": -1.014, "structure_is_from": "the Materials Project"}, {"formula": "MnS", "space_group": "F-43m", "share_of_atoms": 0.095, "formation_energy_eV_per_atom": -1.12, "structure_is_from": "the Materials Project"}], "energy_above_that_mixture_meV_per_atom": 24}, "structure": {"cell": {"a": 6.428, "b": 7.026, "c": 8.669, "alpha": 83.98, "beta": 74.39, "gamma": 89.97}, "sites": [["Y", "2i", 0.2252, 0.4301, 0.6668], ["Y", "2i", 0.4293, 0.0866, 0.257], ["Cu", "2i", 0.0687, 0.842, 0.5497], ["Cu", "2i", 0.1494, 0.3949, 0.0727], ["Cu", "2i", 0.2785, 0.6939, 0.1546], ["Mn", "1a", 0, 0, 0], ["S", "2i", 0.0293, 0.9075, 0.283], ["S", "2i", 0.1773, 0.4055, 0.3344], ["S", "2i", 0.2093, 0.6879, 0.9035], ["S", "2i", 0.3676, 0.198, 0.9174], ["S", "2i", 0.4276, 0.7711, 0.5006]], "relaxed_in": "r²SCAN", "before_relaxation": {"source": "a guess, made by putting other elements into another crystal's structure, and relaxing or resizing it with learned potentials", "space_group": "P-1", "cell": {"a": 6.433, "b": 7.063, "c": 8.669, "alpha": 83.6, "beta": 74.39, "gamma": 89.81}, "sites": [["Y", "2i", 0.2262, 0.4307, 0.6668], ["Y", "2i", 0.4303, 0.0864, 0.2564], ["Cu", "2i", 0.069, 0.8439, 0.5495], ["Cu", "2i", 0.148, 0.3979, 0.0712], ["Cu", "2i", 0.2802, 0.6947, 0.1532], ["Mn", "1a", 0, 0, 0], ["S", "2i", 0.0313, 0.9059, 0.2824], ["S", "2i", 0.174, 0.4038, 0.3333], ["S", "2i", 0.211, 0.6883, 0.902], ["S", "2i", 0.3652, 0.1973, 0.9184], ["S", "2i", 0.4283, 0.7713, 0.5005]]}}, "notes_on_the_results": {"notes": ["Through its 7 S, Y1 shares edges with 5 Y, 5 Cu and 1 Mn, and corners with 4 Y, 6 Cu and 1 Mn. Through its 7 S, Y2 shares edges with 5 Y, 5 Cu and 2 Mn, and corners with 4 Y and 5 Cu. Through its 4 S, Cu1 shares edges with 4 Y and 1 Cu, and corners with 3 Y, 4 Cu (Cu–S–Cu 96 to 152°) and 2 Mn. Through its 4 S, Cu2 shares edges with 3 Y, 2 Cu and 1 Mn, and corners with 4 Y, 3 Cu (Cu–S–Cu 96 to 112°) and 1 Mn. Through its 4 S, Cu3 shares edges with 3 Y, 1 Cu and 1 Mn, and corners with 4 Y, 5 Cu (Cu–S–Cu 99 to 152°) and 1 Mn. Through its 6 S, Mn shares edges with 6 Y and 4 Cu, and corners with 2 Y and 8 Cu.", "The formation energy is relative to hcp Y (ferromagnetic in r²SCAN, unlike the real metal; the moments lower that metal by about 40 meV per Y atom), fcc Cu, antiferromagnetic δ-Mn (lower in r²SCAN than its usual form) and orthorhombic S₈.", "The MnS in the mixture lies 45 meV per atom below its usual form, which is in space group Fm-3m (COD 9008675).", "The relaxed crystal is itself among the listed phases, one built by analogy with a form of La₄Cu₆MnS₁₀.", "Without a U, the gap in r²SCAN of a compound with moments on an open d shell can be several times too narrow."]}, "run_times": {"relaxation_and_ground_state": ["The learned potential PET-OMat, first guess at the structure, which DFT may not use (21 atoms): 18 s on 4 vCPUs (AMD EPYC).", "r²SCAN single point, 16 runs (spin-polarised): from 10 s (21 atoms, 32 k-points, light settings) to 47 s (42 atoms, 60 k-points) on 16 vCPUs (AMD EPYC), summing to 5.2 min.", "r²SCAN relaxation (21 atoms, 30 k-points, spin-polarised, 6 steps): 23 s on 16 vCPUs (AMD EPYC).", "r²SCAN single point with band energies, 3 runs (42 atoms, 60 k-points, spin-polarised): from 1.7 min (bands at 30 k-points) to 2.3 min (bands at 53 k-points) on 16 vCPUs (AMD EPYC), summing to 5.9 min.", "Together these used 3.1 vCPU-hours."]}}